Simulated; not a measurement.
{"formula": "Zr2TiO6", "space_group": "P4_2/mnm", "property": "orbital make-up of the electronic states", "method": {"name": "r²SCAN, with Löwdin's projections of the states", "program": "our DFT code", "known_error": "In our tests on 61 crystals, our DFT code and VASP agreed within 0.05 eV on a centre and 1 point on a share nine times in ten, but another choice of orbitals often changes a share by 10 to 60% of itself, and typically moves a centre by 0.1 eV, or by 0.3 for an early metal's d and 0.7 for a metal's p."}, "notes": ["Our DFT code projects the states on free atoms' orbitals, made orthogonal by Löwdin's method, and our own script averages over energy, so counts and shares are approximate.", "A shell's centre is the mean energy of the middle 80% of its filled states, over all its element's atoms, and its marks are the means around their 10% and 90% points. Its count includes its share of the bonds, so a formally empty shell has one too.", "What a shell has below the lowest energy that is counted, as in the 2s bands of N, O and F, is left out, so its count can be short.", "Energies are from the valence-band top, and states are counted down to −12 eV. A shell may have gaps between its marks, so its centre is a mean and needn't be a level. Weight in a distant band can pull a mark far out, and the centre too.", "The shares of the highest filled and the lowest empty state are means over any states that are degenerate with them. Those within 0.3 eV can differ, since a flatter band nearby can outweigh that state.", "The rest of the states lies in shells that aren't named, such as most elements' outer s, or in no orbital, as between the atoms. Most metals' empty p shells aren't projected on, so their neighbours' counts and shares take in part of that weight.", "The remaining notes are on the crystal's structure and ground state.", "The gap in r²SCAN is typically 20 to 30% too narrow, by our tests."], "structure": {"cell": {"a": 4.776, "c": 9.473}, "sites": [["Zr", "4e", 0, 0, 0.3327], ["Ti", "2a", 0, 0, 0], ["O", "4f", 0.2951, 0.2951, 0], ["O", "8j", 0.3099, 0.3099, 0.3425]], "relaxed_in": "r²SCAN", "starting_structure": "a calculated one from the Alexandria database"}, "values": {"filled_shells": {"Zr 4d": {"electrons_per_atom": 1.7, "centre_eV": -3.45, "lower_mark_eV": -4.6, "upper_mark_eV": -1.5}, "Ti 3d": {"electrons_per_atom": 1.9, "centre_eV": -3.45, "lower_mark_eV": -4.5, "upper_mark_eV": -1.8}, "O 2p": {"electrons_per_atom": 4.9, "centre_eV": -2.46, "lower_mark_eV": -4.3, "upper_mark_eV": -0.9}}, "shares_within_0.3_eV_of_the_valence_band_top_percent": {"O 2p": 98, "Zr 4d": 1, "the rest": 1}, "shares_within_0.3_eV_of_the_conduction_band_bottom_percent": {"Ti 3d": 76, "Zr 4d": 14, "O 2p": 9, "the rest": 2}, "shares_of_the_highest_filled_state_percent": {"O 2p": 99, "Zr 4d": 1}, "shares_of_the_lowest_empty_state_percent": {"Ti 3d": 75, "Zr 4d": 20, "O 2p": 4, "the rest": 1}}, "ground_state": {"method": "r²SCAN", "program": "our DFT code", "energy_above_hull_meV_per_atom": 66, "magnetic_order": "none"}, "run_times": {"this_property": ["Our DFT code, r²SCAN single point with density of states (18 atoms, 108 k-points, 864-point k-mesh for the density of states): 12 s on 16 vCPUs (AMD EPYC)."]}}